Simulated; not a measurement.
{"formula": "NaNpCl5", "space_group": "C2/c", "property": "orbital make-up of the electronic states", "method": {"name": "r²SCAN+U (U = 1 eV on Np), with Löwdin's projections of the states", "program": "dft", "known_error": "We haven't tested it with a U on an f shell, and without a U another choice of orbitals often changes a share by 10 to 60% of itself, and typically moves a centre by 0.1 eV, or by 0.3 for an early metal's d and 0.7 for a metal's p."}, "notes": ["The DFT code projects the states on free atoms' orbitals, made orthogonal by Löwdin's method, and our own script averages over energy, so counts and shares are approximate.", "A shell's centre is the mean energy of the middle 80% of its filled states, over all its element's atoms, and its marks are the means around their 10% and 90% points. Its count includes its share of the bonds, so a formally empty shell has one too.", "Energies are from the valence-band top, and states are counted down to −12 eV, or −17 for Np 6d and Cl 3p. A shell may have gaps between its marks, so its centre is a mean and needn't be a level. Weight in a distant band can pull a mark far out, and the centre too.", "The U lowers the filled states of the shell that it acts on and raises the empty ones, so these figures depend on its size.", "In reality the 5f states of Np are much changed by spin–orbit coupling and by correlation, which are left out, so their figures are only a rough guide.", "The shares of the highest filled and the lowest empty state are means over any states that are degenerate with them. Those within 0.3 eV can differ, since a flatter band nearby can outweigh that state.", "The rest of the states lies in shells that aren't named, such as most elements' outer s, or in no orbital, as between the atoms. Most metals' empty p shells aren't projected on, so their neighbours' counts and shares take in part of that weight.", "The d shell of Np is wide enough to take in part of the neighbours' states, so its weight in the filled states can be too high.", "The remaining notes are on the crystal's structure and ground state.", "The ground state's moments on neptunium are the spins alone, without the orbital moments that spin–orbit coupling brings. The real moments on neptunium, and their order, may be quite different, or they may vanish.", "r²SCAN+U can choose the wrong magnetic order, or give one to a crystal that really has none."], "caution": "The crystal's structure or ground state is in some doubt; see the notes after the results.", "structure": {"cell": {"a": 11.534, "b": 8.162, "c": 10.331, "beta": 116.04}, "sites": [["Na", "4e", 0, 0.4785, 0.25], ["Np", "4a", 0, 0, 0], ["Cl", "4e", 0, 0.1091, 0.25], ["Cl", "8f", 0.0649, 0.2952, 0.9716], ["Cl", "8f", 0.237, 0.0833, 0.6396]], "relaxed_in": "r²SCAN+U (U = 1 eV on Np)", "starting_structure": "a calculated one from the Alexandria database"}, "values": {"filled_shells": {"Np 6d": {"electrons_per_atom": 2.1, "centre_eV": null, "lower_mark_eV": null, "upper_mark_eV": -1.5}, "Np 5f": {"electrons_per_atom": 3.8, "centre_eV": -0.97, "lower_mark_eV": -1.9, "upper_mark_eV": -0.1}, "Cl 3p": {"electrons_per_atom": 5.4, "centre_eV": -1.68, "lower_mark_eV": -2.9, "upper_mark_eV": -0.7}}, "shares_within_0.3_eV_of_the_valence_band_top_percent": {"Np 5f": 51, "Cl 3p": 48, "the rest": 1}, "shares_within_0.3_eV_of_the_conduction_band_bottom_percent": {"Np 5f": 84, "Cl 3p": 13, "the rest": 2}, "shares_of_the_highest_filled_state_percent": {"Cl 3p": 52, "Np 5f": 47, "the rest": 1}, "shares_of_the_lowest_empty_state_percent": {"Np 5f": 92, "Cl 3p": 6, "the rest": 2}, "other_spins_edge_below_the_valence_band_top_eV": 0.5, "other_spins_edge_above_the_conduction_band_bottom_eV": 0.81, "top_and_bottom_have_opposite_spins": false}, "ground_state": {"method": "r²SCAN+U", "program": "dft", "energy_above_hull_meV_per_atom": 39, "magnetic_order": "ferromagnetic", "kind_of_order_is_decided_in_this_method": false}, "notes_on_the_results": {"notes": ["Part of Np 6d lies far down, among the s bands, which pull its lower mark down to −14.0 eV, and can pull its centre too, which comes out at −4.52 eV, so neither is given as a value.", "The remaining notes are on the crystal's structure and ground state.", "The magnetic order is undecided, since the lowest states are too close to rank with confidence.", "The gap depends on the order: in r²SCAN+U and on the same k-points, another state, with opposed spins and no net moment, has a gap that is 0.07 eV wider.", "The electrons with a U may settle in several states, and this is the lowest that a search found in this cell."]}, "run_times": {"this_property": ["r²SCAN+U single point with density of states (14 atoms, 4×4×4 k-mesh, 9×9×9 k-mesh for the density of states, spin-polarised): 2.9 min on 16 vCPUs (Intel Xeon)."]}}